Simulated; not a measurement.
{"fragment": "AlH(CH3)2", "formula": "AlC2H7", "covered_by": "CO*, 8 in the cell, or 8.5 a nm²", "face": "NiAl(110)", "about": "Part of a network of reactions for the thermal atomic layer deposition of NiAl on itself. The slab was cut from the crystal at rev-vdW-DF2's lattice (a = 2.881 Å), and is 6.2 Å thick, with its lowest 50% of atoms held and Al and Ni outermost. In rev-vdW-DF2 it had the lowest surface energy of 8 endings of 5 low-index faces that aren't polar, each in its smallest cell, at chemical potentials midway between those of the film's equilibria with its two neighbouring solids. In rev-vdW-DF2's tests of this slab with Cl, CO and an adatom, a finer k-mesh than the energies' moved an energy of adsorption by up to 0.02 eV (1.2%), a wider cell (where the site was the same) by 0.01 eV (1.1%), and more held layers by 0.04 eV (2.9%), where the percentages are of those energies' mean size.", "method": "Plane-wave PAW DFT in our DFT code. rev-vdW-DF2 made the structures and vibrations, from starts that learned potentials proposed, and r²SCAN+rVV10, optB88-vdW and RPBE are single points on those structures. optB88-vdW is close kin to rev-vdW-DF2, so their agreement shows little. RPBE has no dispersion, so it binds large fragments too weakly, to the slab and to each other. A star marks what is adsorbed. Energies are electronic, with no zero-point energy unless they say so. PET-MAD ran with D3 dispersion. The slab is Al32Ni32, with its lowest 32 atoms held, in a cell of 0.94 nm² by 25 Å, with a dipole correction. Its k-mesh is 2×2 shifted for structures and 3×3 for energies, which are extrapolated from a Gaussian smearing of 0.2 eV. Each energy had a search for lower electronic states. rev-vdW-DF2's also tested for a magnet, and the other methods have spin only where it found one. In a bond or a structure the slab's atoms are marked (s) and the layer's (l), and z is from the slab's highest atom under the layer alone. Atoms count as bonded within 1.22 times the sum of their covalent radii plus 0.1 Å, and hollows of different stacking aren't told apart. Wavenumbers are with the slab held still, so by the reduced mass the stretch of a bond to one of its atoms is too low, by up to about half where that atom is much the lighter. The layer is held still too, so the stretch of a heavy atom's bond to one of its light atoms can be several times too low. The layer's copies are spectators, and whatever the equation names is added to them. Every structure has that same count, which stay whole on the slab but are arranged anew, and its energy is taken against the layer alone, as its own search arranged it, which needn't be the lowest way. What is added can squeeze the spectators into the rest of a small cell, which can cost more than on a wide face at this coverage. Only a metal atom that is added, bare or in a complex, may bond to spectators, and not if one of its ligands is their like. Any other bond to one counts as another species, and so as another step. Whether such a layer would form, or last at a process's temperature, isn't tested here.", "the_layer_alone_in_rev-vdW-DF2": {"copies_by_their_bonds": {"C to 1 Ni": 8}}, "known_errors": ["Against 9 binding energies of H, O and small molecules on Ru, Rh and Ir, derived from measurements, the mean absolute error was 0.33 eV (29% of the mean size) in rev-vdW-DF2, 0.49 (43%) in r²SCAN+rVV10, 0.33 (29%) in optB88-vdW and 0.29 (25%) in RPBE. In rev-vdW-DF2, all of them were too strong. RPBE's error is mostly that of NH₃ and two alkanes, which it binds too weakly or not at all. In rev-vdW-DF2, 7 differences between them of over 0.2 eV (0.61 on average) were 25% off, and 100% had the right sign. So rev-vdW-DF2 missed our pass mark (0.2 eV and 25%, with differences under 50% off and 85% right in sign). Trends between faces are barely tested. No measured case had a halogen, a precursor or a large ligand, or was on Mo or a compound.", "In all 26 whole reactions that were checked against tabulated enthalpies (of metal halides, carbonyls and RuO₄), all four methods put the way from the gaseous precursor to the film too far uphill, by a mean 1.6 to 1.9 eV a molecule (47% to 57% of the mean size). Their spread doesn't show this error, and how it's shared among the steps is unknown.", "That check is of clean faces. Among spectators only two values were checked, water's binding among O on Ru and CO's barrier to burning among O on Rh (with 0.44 of a layer, against the measured 0.5), and the mean absolute error was 0.18 eV (20% of the mean size) in rev-vdW-DF2, 0.33 (37%) in r²SCAN+rVV10, 0.18 (21%) in optB88-vdW and 0.27 (30%) in RPBE. These are too few for a pass.", "A lower arrangement may exist. A fragment that is no step's reactant has seldom had such a start.", "Of 161 random states and tops on covered faces, a search twice as long from another seed found one lower by over 0.1 eV for 29 (18%), by 1.12 eV at most, and only a higher one for 25. It found one for 1 of the 2 that had none.", "In 14 random cases with no spin in the narrower cells, VASP's r²SCAN+rVV10 gave the saddles' heights over their two ends within 0.008 eV of this program's on average (1.0% of their mean size), and 0.04 eV at worst."], "search": "The learned potential PET-MAD relaxed 56 starts, and then 48 changes to the lowest. The starts brought the free molecule down onto the layer or into a hole in it, or took its poses from the clean face, so a lower form may lie behind a barrier. Another learned potential relaxed the lowest again. DFT relaxed 5 of the proposed structures.", "reaction": "AlH(CH3)2(g) → AlH(CH3)2*", "its_energy_eV": {"covered": {"rev-vdW-DF2": -0.89, "r²SCAN+rVV10": -1.02, "optB88-vdW": -1.04, "RPBE": 0.45, "range": "1.49 eV, 175% of their mean size (0.15 eV without RPBE)", "signs": "differ, but only by RPBE's"}, "clean": {"rev-vdW-DF2": -1.78, "r²SCAN+rVV10": -2.09, "optB88-vdW": -1.72, "RPBE": -1.06}}, "rise_from_the_clean_face_eV": {"rev-vdW-DF2": 0.89, "r²SCAN+rVV10": 1.07, "optB88-vdW": 0.69, "RPBE": 1.51, "range": "0.82 eV, 79% of their mean size (0.38 eV without RPBE)", "signs": "agree"}, "in_rev-vdW-DF2": {"bonded": "H to 1 Al; Al to a spectator's O", "bonded_on_the_clean_face": "Al to 2 Al and 2 Ni; H to 1 Ni", "bonds_to_the_slab_Å": {"H10–Al(s)": [1.76]}, "own_bonds_Å": {"Al1–C2": 1.95, "Al1–C6": 1.96, "Al1–H10": 1.77}, "bader_charge_e": 0.11, "bader_charges_e": {"Al1": 2.3, "C2": -0.71, "C6": -0.71}, "work_function_eV": {"the_layer_alone": 5.56, "with_it": 5.32}, "wavenumbers_cm-1": "80 84 115 130 163 192 208 249 262 564 575 613 664 683 704 726 856 1184 1188 1395 1398 1401 1407 1519 2930 2939 2994 3011 3019 3020", "to_the_nearest_spectators_Å": ["Al1–O(l) 1.92", "H10–C(l) 2.79", "H7–C(l) 2.83"], "structure_Å": "Al1 0.00 0.00 3.34; C2 0.74 1.00 4.85; H3 0.92 2.06 4.62; H4 1.70 0.57 5.19; H5 0.03 0.95 5.69; C6 -1.63 -1.07 3.57; H7 -2.09 -1.53 2.68; H8 -1.39 -1.89 4.26; H9 -2.39 -0.44 4.06; H10 -0.13 1.08 1.94; Al(s) -0.18 1.27 0.19; O(l) 1.36 -1.07 2.50; C(l) -0.99 3.73 1.72; C(l) -4.65 -0.81 1.73"}, "notes": ["AlH(CH3)2* is bound differently on the clean face (Al to 2 Al and 2 Ni; H to 1 Ni), so the two faces' values are of unlike states."], "run_times": ["a search for a fragment's layers with the learned potential PET-MAD (104 atoms): 2,151 s on 16 vCPUs (AMD EPYC).", "anneals by molecular dynamics, and relaxations with a learned potential, and not DFT (80 atoms): 96 s on one shared H100.", "relaxations with a learned potential, and not DFT, 2 runs (80 to 90 atoms): 1 to 3 s each on one shared H100.", "rev-vdW-DF2 relaxation of a slab in our DFT code, 10 runs (80 to 90 atoms): 63 to 575 s each on 16 vCPUs (AMD EPYC, Intel Xeon).", "rev-vdW-DF2 single point on a slab in our DFT code, with a search for lower electronic states, 7 runs (80 to 90 atoms): 23 to 725 s each on 16 vCPUs (AMD EPYC, Intel Xeon).", "a search for a fragment's poses with the learned potential PET-MAD (74 atoms): 594 s on 16 vCPUs (AMD EPYC).", "a search for a fragment's poses among spectators with the learned potential PET-MAD (90 atoms): 1,336 s on 16 vCPUs (Intel Xeon).", "r²SCAN+rVV10 single point on a slab in our DFT code, with a search for lower electronic states, 4 runs (80 to 90 atoms): 93 to 256 s each on 16 vCPUs (AMD EPYC, Intel Xeon).", "optB88-vdW single point on a slab in our DFT code, with a search for lower electronic states, 4 runs (80 to 90 atoms): 31 to 118 s each on 16 vCPUs (AMD EPYC, Intel Xeon).", "RPBE single point on a slab in our DFT code, with a search for lower electronic states, 4 runs (80 to 90 atoms): 29 to 64 s each on 16 vCPUs (AMD EPYC, Intel Xeon).", "rev-vdW-DF2 force constants of an adsorbate by finite differences in our DFT code, 2 runs (90 atoms): 476 to 528 s each on 16 vCPUs (AMD EPYC).", "rev-vdW-DF2 relaxation with a molecule's height held in our DFT code, with the learned potential PET-MAD choosing the steps, 2 runs (90 atoms): 89 to 113 s each on 16 vCPUs (AMD EPYC, Intel Xeon)."]}